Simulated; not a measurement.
{"formula": "C22H36F8I2N2O2", "space_group": "P-1", "property": "Bader charges", "method": {"name": "r²SCAN+rVV10, with Bader's analysis of the density", "program": "our DFT code", "known_error": "In our tests on over 100 crystals, our DFT code's and VASP's mean charges of an element differed by 0.01 e in the median, and by about 0.3 e at most, in perchlorates, where our DFT code's match a calculation with all the electrons."}, "notes": ["Sites are numbered by element in the order of the structure's list, and are given only where an element's atoms differ by 0.05 e or more.", "A Bader charge is not an oxidation state: in a salt it's usually smaller, and in an alloy it also counts how the atoms share the space.", "Our own script averages the atoms' charges, and gives any maximum of the density on a bond between two like atoms of a non-metal or metalloid to those atoms.", "The values leave out spin–orbit coupling.", "The remaining notes are on the crystal's structure and ground state.", "r²SCAN+rVV10 can choose the wrong magnetic order, or give one to a crystal that really has none."], "caution": "The crystal's structure or ground state is in some doubt; see the notes after the results.", "structure": {"cell": {"a": 5.594, "b": 10.91, "c": 12.157, "alpha": 67.31, "beta": 87.15, "gamma": 90.08}, "sites": [["C", "2i", 0.0608, 0.4312, 0.022], ["C", "2i", 0.1117, 0.3708, 0.1566], ["C", "2i", 0.0983, 0.3451, 0.6302], ["C", "2i", 0.2287, 0.0941, 0.8583], ["C", "2i", 0.249, 0.3411, 0.732], ["C", "2i", 0.2592, 0.093, 0.5739], ["C", "2i", 0.2612, 0.3396, 0.5286], ["C", "2i", 0.3796, 0.7633, 0.5268], ["C", "2i", 0.3913, 0.2135, 0.7832], ["C", "2i", 0.411, 0.2141, 0.5646], ["C", "2i", 0.4141, 0.7686, 0.1405], ["H", "2i", 0.0314, 0.7376, 0.3395], ["H", "2i", -0.005, 0.4361, 0.5997], ["H", "2i", 0.0716, 0.0855, 0.8119], ["H", "2i", 0.0938, 0.0832, 0.6281], ["H", "2i", 0.1375, 0.3485, 0.8054], ["H", "2i", 0.1598, 0.3432, 0.4527], ["H", "2i", 0.1675, 0.1055, 0.9406], ["H", "2i", 0.2125, 0.1036, 0.4845], ["H", "2i", 0.2646, 0.6811, 0.5293], ["H", "2i", 0.2722, 0.8517, 0.5067], ["H", "2i", 0.2894, 0.6883, 0.194], ["H", "2i", 0.3145, 0.8593, 0.1003], ["H", "2i", 0.3291, 0.0025, 0.8821], ["H", "2i", 0.3612, 0.0026, 0.6125], ["H", "2i", 0.374, 0.4267, 0.7009], ["H", "2i", 0.3824, 0.4267, 0.4958], ["H", "2i", 0.45, 0.7375, 0.6149], ["H", "2i", 0.4976, 0.7427, 0.0696], ["O", "2i", 0.3206, 0.8992, 0.2884], ["N", "2i", 0.4875, 0.8146, 0.3167], ["I", "2i", 0.244, 0.17, 0.2061], ["F", "2i", 0.0832, 0.654, 0.0015], ["F", "2i", 0.0902, 0.6326, 0.7772], ["F", "2i", 0.2729, 0.4487, 0.1792], ["F", "2i", 0.2725, 0.4442, 0.9601]], "relaxed_in": "r²SCAN+rVV10", "starting_structure": "a measured one from the Crystallography Open Database"}, "values": {"mean_charges_e": {"C": 0.28, "H": 0.02, "O": -0.6, "N": -0.33, "I": 0.21, "F": -0.67}, "charges_of_unlike_sites_e": {"C1": 1.29, "C2": 1.15, "C3": 0.01, "C4": -0.04, "C5": 0.02, "C6": -0.04, "C7": 0.01, "C8": -0.01, "C9": 0.33, "C10": 0.33, "C11": -0.01, "H1": 0.04, "H2": 0.0, "H3": 0.04, "H4": 0.04, "H5": 0.02, "H6": 0.01, "H7": 0.02, "H8": 0.02, "H9": 0.0, "H10": 0.04, "H11": 0.01, "H12": 0.03, "H13": 0.02, "H14": 0.02, "H15": 0.0, "H16": -0.01, "H17": 0.02, "H18": 0.03}, "mean_basin_volumes_Å3": {"C": 7.6, "H": 6.9, "O": 13.7, "N": 8.6, "I": 45.5, "F": 15.3}}, "ground_state": {"method": "r²SCAN+rVV10", "program": "our DFT code", "energy_above_hull_meV_per_atom": 262, "magnetic_order": "antiferromagnetic", "kind_of_order_is_decided_in_this_method": false}, "notes_on_the_results": {"notes": ["The remaining notes are on the crystal's structure and ground state.", "Its volume ends 5% smaller than in the measured structure from which it began. The calculation leaves out thermal and zero-point expansion.", "The magnetic order is undecided, since the lowest states are too close to rank with confidence.", "The gap depends on the order: in r²SCAN+rVV10 and on the same k-points, another state, with a net moment of 1.0 μB per formula unit, has a gap that is 0.12 eV narrower.", "Where a spin is spread over several atoms, as here, the gap in r²SCAN+rVV10 was typically about half of HSE06's in our tests."]}, "run_times": {"this_property": ["Our DFT code, r²SCAN+rVV10 single point with Bader charges (72 atoms, 63 k-points, spin-polarised): 2.5 min on 16 vCPUs (AMD EPYC)."]}}